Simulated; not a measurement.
{"formula": "TiV2O4", "space_group": "Fd-3m", "property": "phonon spectrum", "method": {"name": "harmonic phonons by finite displacements in r²SCAN+U", "program": "The DFT code for the forces and phonopy 4.13 for the interpolation, with our own scripts for the force constants and sums", "known_error": "In our tests of r²SCAN on magnetic insulators, mostly with a U, the highest optical frequency at Γ, without any longitudinal shift, was typically 1% from the measured one and at worst 35% (17 crystals), and the entropy, which lacks the spins' part, up to 22% too low (4)."}, "notes": ["The force constants are from frozen waves at 4 distinct wavevectors, on a superlattice that is at least 12 Å across.", "Its magnetic state has less symmetry than its space group, as has any distortion that comes with it, which can split modes, and where it makes two kinds of one named point, the softer is listed.", "The LO–TO splitting is from Born charges and ε∞ found by perturbation theory with PBEsol+U, on the crystal as relaxed in PBEsol+U, with a U of 2.4 eV on V, so the longitudinal modes and the highest frequency are less sure than the rest.", "The optical frequencies at Γ are without the shift of the longitudinal modes.", "The sums over the modes are given whether or not the crystal survives to each temperature, and leave out anharmonicity, thermal expansion and the spins' part.", "An instability between the calculated wavevectors could be missed, as could a weak one to a uniform strain.", "The Debye temperature is that of a Debye spectrum with the same mean frequency, and can lie far from the usual one, which rests on the sound waves.", "The dispersion's lines are in the reciprocal axes of the conventional cell, and run from Γ up to the wave that doubles the primitive cell. A point with * is interpolated, which is least sure for the lowest branches, and can make a real mode imaginary. At ζ = 0 the longitudinal modes have their shift for that direction. The moments make some equivalent directions unlike. Each line is only one of those, and its indices don't say which.", "The remaining notes are on the crystal's structure and ground state.", "In our tests on oxides, the gap in r²SCAN with a U missed measured ones by 0.5 eV on average, and was about as often too wide as too narrow.", "r²SCAN+U can choose the wrong magnetic order, or give one to a crystal that really has none."], "caution": "The crystal's structure or ground state is in some doubt; see the notes after the results.", "values": {"has_imaginary_modes": false, "highest_frequency_cm-1": 741, "optical_frequencies_at_gamma_cm-1": [179, 182, 182, 182, 203, 203, 233, 233, 237, 246, 266, 313, 316, 325, 325, 357, 359, 360, 360, 360, 380, 384, 384, 395, 398, 398, 422, 424, 449, 449, 449, 623, 625, 625, 655, 655, 657, 677, 696], "highest_longitudinal_frequency_at_gamma_cm-1": 730, "frequencies_at_zone_boundary_cm-1": {"L": [118, 118, 131, 133, 164, 166, 184, 187, 211, 224, 233, 240, 264, 289, 290, 316, 331, 332, 351, 358, 359, 364, 370, 371, 376, 379, 395, 398, 420, 421, 423, 434, 436, 464, 631, 637, 637, 646, 647, 678, 693, 741], "X": [129, 132, 140, 149, 170, 189, 189, 192, 230, 230, 236, 253, 263, 263, 275, 275, 305, 319, 344, 344, 368, 379, 384, 392, 392, 395, 395, 400, 404, 404, 414, 431, 431, 450, 633, 637, 650, 650, 682, 682, 701, 701]}, "dispersion_cm-1": {"(ζ, 0, 0)": {"ζ = 0": [0, 0, 0, 180, 182, 182, 182, 203, 203, 233, 233, 237, 246, 266, 313, 316, 325, 325, 358, 359, 360, 360, 360, 380, 384, 384, 398, 398, 409, 422, 424, 449, 449, 449, 625, 625, 655, 655, 657, 677, 696, 727], "ζ = 1/2*": [72, 73, 148, 169, 173, 182, 186, 195, 199, 210, 233, 236, 256, 266, 305, 321, 328, 333, 342, 350, 351, 356, 372, 382, 387, 390, 395, 401, 411, 418, 420, 433, 443, 454, 636, 636, 646, 650, 663, 681, 690, 726], "ζ = 1": [129, 132, 140, 149, 170, 189, 189, 192, 230, 230, 236, 253, 263, 263, 275, 275, 305, 319, 344, 344, 368, 379, 384, 392, 392, 395, 395, 400, 404, 404, 414, 431, 431, 450, 633, 637, 650, 650, 682, 682, 701, 701]}, "(ζ, ζ, 0)": {"ζ = 0": [0, 0, 0, 180, 182, 182, 182, 203, 204, 233, 234, 237, 246, 266, 313, 316, 325, 325, 357, 359, 360, 360, 360, 380, 384, 384, 396, 398, 409, 422, 424, 449, 449, 449, 624, 625, 655, 655, 657, 677, 696, 729], "ζ = 1/2*": [104, 109, 148, 162, 172, 178, 183, 185, 201, 204, 212, 254, 273, 288, 297, 309, 314, 338, 352, 355, 358, 361, 364, 373, 379, 390, 396, 402, 412, 420, 427, 434, 439, 452, 630, 632, 637, 652, 664, 681, 692, 731], "ζ = 1": [130, 132, 136, 148, 174, 184, 188, 192, 216, 234, 235, 241, 267, 273, 290, 300, 310, 316, 343, 345, 371, 375, 384, 388, 389, 390, 390, 395, 403, 403, 427, 428, 435, 443, 635, 638, 649, 649, 681, 684, 694, 699]}, "(ζ, ζ, ζ)": {"ζ = 0": [0, 0, 0, 180, 182, 182, 182, 203, 204, 233, 234, 237, 246, 266, 313, 316, 325, 325, 357, 359, 360, 360, 360, 380, 384, 384, 396, 398, 409, 422, 424, 449, 449, 449, 624, 625, 655, 655, 657, 677, 696, 729], "ζ = 1/4*": [65, 67, 125, 167, 172, 173, 184, 197, 202, 213, 217, 228, 276, 286, 304, 321, 333, 335, 346, 349, 355, 359, 361, 376, 386, 387, 394, 395, 412, 421, 422, 442, 444, 461, 629, 631, 644, 651, 653, 678, 694, 736], "ζ = 1/2": [118, 118, 131, 133, 164, 166, 184, 187, 211, 224, 233, 240, 264, 289, 290, 316, 331, 332, 351, 358, 359, 364, 370, 371, 376, 379, 395, 398, 420, 421, 423, 434, 436, 464, 631, 637, 637, 646, 647, 678, 693, 741]}}, "density_of_states": {"bin_width_cm-1": 40, "percent_of_modes": [0, 1, 2, 5, 12, 6, 6, 8, 10, 16, 12, 3, 0, 0, 0, 6, 7, 4, 2]}, "mean_frequency_cm-1": 370, "mean_frequency_by_element_cm-1": {"Ti": 354, "V": 257, "O": 431}, "debye_temperature_of_the_mean_frequency_K": 711, "widest_gap_cm-1": 159, "branch_groups": [{"branches": 34, "range_cm-1": [0, 464], "kinetic_energy_percent": {"O": 52, "V": 35, "Ti": 13}}, {"branches": 8, "range_cm-1": [623, 741], "kinetic_energy_percent": {"O": 78, "Ti": 21}}], "zero_point_energy_meV_per_atom": 68.9, "vibrational_free_energy_meV_per_atom": {"50 K": 69, "100 K": 68, "200 K": 61, "298 K": 47, "600 K": -31, "1000 K": -190}, "vibrational_entropy_J_per_K_mol_atoms": {"50 K": 0.5, "100 K": 3.0, "200 K": 10.1, "298 K": 16.9, "600 K": 31.8, "1000 K": 43.9}, "isochoric_heat_capacity_J_per_K_mol_atoms": {"50 K": 1.5, "100 K": 6.3, "200 K": 14.6, "298 K": 18.9, "600 K": 23.1, "1000 K": 24.2}, "isochoric_specific_heat_at_298_K_J_per_g_K": 0.619, "mean_on_site_force_constant_N_per_m": {"Ti": 470, "V": 228, "O": 200}, "rms_displacement_along_one_axis_at_298_K_Å": {"Ti": 0.062, "V": 0.065, "O": 0.077}, "rms_displacement_along_one_axis_at_0_K_Å": {"Ti": 0.038, "V": 0.039, "O": 0.055}}, "structure": {"origin_choice": 2, "cell": {"a": 8.521}, "sites": [["Ti", "8a", 0.125, 0.125, 0.125], ["V", "16d", 0.5, 0.5, 0.5], ["O", "32e", 0.2502, 0.2502, 0.2502]], "relaxed_in": "r²SCAN+U (U = 1.4 eV on Ti and 1 eV on V)", "starting_structure": "a calculated one from the Open Quantum Materials Database"}, "ground_state": {"method": "r²SCAN+U", "program": "dft", "energy_above_hull_meV_per_atom": 0, "magnetic_order": "antiferromagnetic"}, "notes_on_the_results": {"notes": ["The zone's boundary is listed only where a wave doubles the cell. The softest mode there has 59% of its kinetic energy on V, 31% on O and 11% on Ti, and moves the atoms mostly across the wavevector.", "The forces are those of its calculated antiferromagnetic order at 0 K.", "The remaining notes are on the crystal's structure and ground state.", "In its magnetic order, a distortion strains the crystal by up to 0.4% and shifts atoms by up to 0.03 Å, which is averaged out in the structure that is given."]}, "run_times": {"this_property": ["r²SCAN+U single point, 51 runs (spin-polarised): from 30 s (28 atoms, 108 k-points) to 3.6 min (56 atoms, 54 k-points) on 16 vCPUs (AMD EPYC), summing to 2.0 h.", "PBEsol+U single point (28 atoms, 36 k-points, spin-polarised): 28 s on 4 vCPUs (AMD EPYC).", "PBEsol+U single point (28 atoms, 150 k-points, spin-polarised): 21 s on 16 vCPUs (AMD EPYC).", "PBEsol+U relaxation (28 atoms, 36 k-points, spin-polarised, 6 steps): 16 s on 16 vCPUs (AMD EPYC).", "PBEsol+U single point with band energies, 3 runs (28 atoms, 150 k-points, spin-polarised): from 23 s (bands at 12 k-points) to 43 s (bands at 66 k-points) on 16 vCPUs (AMD EPYC), summing to 96 s.", "PBEsol+U DFPT permittivity and Born charges with their ground state (28 atoms, 72 k-points, 144-point k-mesh for the field's response in a reduced basis, spin-polarised): 6.5 min on 32 vCPUs (AMD EPYC).", "phonopy, phonon spectrum and thermal properties from given force constants (14 atoms): 13 s on 4 vCPUs (Intel Xeon).", "phonopy, phonon density of states from given force constants (14 atoms): 7 s on 4 vCPUs (Intel Xeon).", "phonopy, phonon dispersion from given force constants (14 atoms): 2 s on 4 vCPUs (AMD EPYC).", "Together these used 35 vCPU-hours."]}}